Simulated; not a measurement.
{"formula": "YRh5As2", "space_group": "Immm", "property": "orbital make-up of the electronic states", "method": {"name": "r²SCAN, with Löwdin's projections of the states", "program": "our DFT code", "known_error": "In our tests on 61 crystals, our DFT code and VASP agreed within 0.05 eV on a centre and 1 point on a share nine times in ten, but another choice of orbitals often changes a share by 10 to 60% of itself, and typically moves a centre by 0.1 eV, or by 0.3 for an early metal's d and 0.7 for a metal's p."}, "notes": ["Our DFT code projects the states on free atoms' orbitals, made orthogonal by Löwdin's method, and our own script averages over energy, so counts and shares are approximate.", "A shell's centre is the mean energy of the middle 80% of its filled states, over all its element's atoms, and its marks are the means around their 10% and 90% points. Its count includes its share of the bonds, so a formally empty shell has one too.", "Energies are from the Fermi level, and states are counted down to −12 eV, or −17 for Y 4d, As 4s and As 4p. A shell may have gaps between its marks, so its centre is a mean and needn't be a level. Weight in a distant band can pull a mark far out, and the centre too.", "Densities of states are of both spins, and are converged to about 5%, except beside narrow peaks and in dips. Those at the Fermi level are averaged over about 0.1 eV, so beside a steep edge they take in its tail.", "The rest of the states lies in shells that aren't named, such as most elements' outer s, or in no orbital, as between the atoms. Most metals' empty p shells aren't projected on, so their neighbours' counts and shares take in part of that weight.", "The d shell of Y is wide enough to take in part of the neighbours' states, so its weight in the filled states and at the Fermi level can be too high."], "structure": {"cell": {"a": 3.883, "b": 6.942, "c": 9.602}, "sites": [["Y", "2a", 0, 0, 0], ["Rh", "2d", 0.5, 0, 0.5], ["Rh", "8l", 0, 0.1983, 0.3562], ["As", "4j", 0.5, 0, 0.2523]], "relaxed_in": "r²SCAN", "starting_structure": "a calculated one from the Alexandria database"}, "values": {"filled_shells": {"Y 4d": {"electrons_per_atom": 1.9, "centre_eV": -2.55, "lower_mark_eV": -7.2, "upper_mark_eV": -0.4}, "Rh 4d": {"electrons_per_atom": 8.2, "centre_eV": -2.56, "lower_mark_eV": -5.0, "upper_mark_eV": -0.7}, "As 4s": {"electrons_per_atom": 1.5, "centre_eV": -12.51, "lower_mark_eV": -13.0, "upper_mark_eV": -7.2}, "As 4p": {"electrons_per_atom": 3.4, "centre_eV": -5.08, "lower_mark_eV": -6.5, "upper_mark_eV": -1.7}}, "states_at_the_fermi_level_per_eV_per_atom": 0.63, "mean_states_per_eV_per_atom_in_ranges_from_the_fermi_level": {"−1.5 to 0 eV": 1.12, "−0.3 to 0 eV": 0.74, "0 to 0.3 eV": 0.47, "0 to 1.5 eV": 0.49}, "shares_at_the_fermi_level_percent": {"Rh 4d": 71, "Y 4d": 10, "As 4p": 10, "As 4s": 2, "the rest": 8}, "states_at_the_fermi_level_per_eV_per_atom_of_its_element": {"Y 4d": 0.5, "Rh 4d": 0.72, "As 4s": 0.055, "As 4p": 0.24}}, "ground_state": {"method": "r²SCAN", "program": "our DFT code", "energy_above_hull_meV_per_atom": 35, "magnetic_order": "none"}, "notes_on_the_results": {"notes": ["Within 1.5 eV of the Fermi level the density of states, per eV and atom and averaged over about 0.1 eV, is highest (1.50) at −1.20 eV. Within 1.5 eV of the Fermi level it is lowest (0.35) at +0.35 eV."]}, "run_times": {"this_property": ["Our DFT code, r²SCAN single point with density of states (8 atoms, 11×11×11 k-mesh, 19×19×19 k-mesh for the density of states): 48 s on 16 vCPUs (AMD EPYC)."]}}